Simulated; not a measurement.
{"formula": "Y3Rh2Ir", "space_group": "P-3m1", "property": "Bader charges", "method": {"name": "r²SCAN, with Bader's analysis of the density", "program": "our DFT code", "known_error": "In our tests on over 100 crystals, our DFT code's and VASP's mean charges of an element differed by 0.01 e in the median, and by about 0.3 e at most, in perchlorates, where our DFT code's match a calculation with all the electrons."}, "notes": ["Sites are numbered by element in the order of the structure's list, and are given only where an element's atoms differ by 0.05 e or more.", "A Bader charge is not an oxidation state: in a salt it's usually smaller, and in an alloy it also counts how the atoms share the space.", "Our own script averages the atoms' charges, and gives any maximum of the density on a bond between two like atoms of a non-metal or metalloid to those atoms.", "Electrons between the atoms, as in an electride, count as an atom's unless the density has a maximum there.", "The values leave out spin–orbit coupling."], "structure": {"cell": {"a": 4.829, "c": 11.836}, "sites": [["Y", "2c", 0, 0, 0.2492], ["Y", "2d", "1/3", "2/3", 0.0834], ["Y", "2d", "1/3", "2/3", 0.5841], ["Rh", "1a", 0, 0, 0], ["Rh", "1b", 0, 0, 0.5], ["Rh", "2d", "1/3", "2/3", 0.335], ["Ir", "2d", "1/3", "2/3", 0.8333]], "relaxed_in": "r²SCAN", "starting_structure": "a calculated one from the Alexandria database"}, "values": {"mean_charges_e": {"Y": 1.64, "Rh": -1.47, "Ir": -1.98}, "charges_of_unlike_sites_e": {"Rh1": -1.36, "Rh2": -1.59, "Rh3": -1.47}, "mean_basin_volumes_Å3": {"Y": 14.2, "Rh": 24.5, "Ir": 27.9}}, "ground_state": {"method": "r²SCAN", "program": "our DFT code", "energy_above_hull_meV_per_atom": 0, "magnetic_order": "none"}, "run_times": {"this_property": ["Our DFT code, r²SCAN single point with Bader charges (12 atoms, 450 k-points): 43 s on 4 vCPUs (AMD EPYC)."]}}